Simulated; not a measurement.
{"formula": "Nd2TiO5", "space_group": "Pnma", "property": "electronic permittivity and Born charges", "method": {"name": "HSE06 perturbation theory, with the ions held, on the structure from r²SCAN", "program": "our DFT code", "known_error": "In our tests of HSE06 on 19 crystals without moments, the electronic permittivity was typically 2% from the measured one, and at worst 35% too low, but no tested crystal had 4f in the core."}, "notes": ["The indices and the reflectance, at normal incidence, hold well below the gap and above the vibrations, and the polarisability is by Clausius and Mossotti's relation. A single permittivity is a mean over directions, and the single index and the reflectance follow from the mean electronic permittivity. The principal indices are listed lowest first, and the birefringence is their spread.", "Tensors have x along a and y in the plane of a and b, and a Born tensor is that of the atom at its site's listed position, with a row for each direction of the field. An element's sites are numbered in the structure's order.", "The structure's stability wasn't tested in HSE06.", "The remaining notes are on the crystal's structure and ground state.", "Nd is calculated as trivalent, with its 4f electrons held in the core, so their moment and levels are left out. Its PAW file is pslibrary's, regenerated with an added f projector that was set by agreement with VASP.", "The gap in r²SCAN is usually too narrow, but the 4f levels that are left out, above all Pr's and Tb's, can really lie inside a wide gap, and make the real one narrower still."], "structure": {"cell": {"a": 10.756, "b": 3.841, "c": 11.484}, "sites": [["Nd", "4c", 0.1056, 0.25, 0.2198], ["Nd", "4c", 0.1379, 0.25, 0.556], ["Ti", "4c", 0.1828, 0.25, 0.8757], ["O", "4c", 0.0223, 0.25, 0.841], ["O", "4c", 0.223, 0.25, 0.0355], ["O", "4c", 0.2644, 0.25, 0.3784], ["O", "4c", 0.2667, 0.25, 0.7299], ["O", "4c", 0.4913, 0.25, 0.1039]], "relaxed_in": "r²SCAN", "starting_structure": "a measured one from the Crystallography Open Database"}, "values": {"electronic_permittivity": 3.9, "refractive_index": 1.98, "principal_refractive_indices": [1.965, 1.977, 1.986], "birefringence": 0.021, "reflectance_below_the_gap": 0.108, "electronic_polarisability_Å3_per_formula_unit": 13.9, "electronic_permittivity_tensor": [[3.86, 0, 0], [0, 3.95, 0], [0, 0, 3.91]], "born_charges_e": [{"site": "Nd1", "mean": 4.15, "tensor": [[4.41, 0, -0.08], [0, 3.97, 0], [-0.41, 0, 4.07]]}, {"site": "Nd2", "mean": 3.87, "tensor": [[3.9, 0, 0.29], [0, 3.99, 0], [-0.05, 0, 3.72]]}, {"site": "Ti", "mean": 4.46, "tensor": [[3.73, 0, 0.18], [0, 5.02, 0], [0.48, 0, 4.65]]}, {"site": "O1", "mean": -2.3, "tensor": [[-3.72, 0, -0.79], [0, -1.86, 0], [-0.91, 0, -1.31]]}, {"site": "O2", "mean": -2.6, "tensor": [[-1.85, 0, -0.14], [0, -2.25, 0], [-0.24, 0, -3.71]]}, {"site": "O3", "mean": -2.47, "tensor": [[-1.6, 0, -0.02], [0, -4.0, 0], [0.13, 0, -1.8]]}, {"site": "O4", "mean": -2.59, "tensor": [[-2.31, 0, 0.35], [0, -2.44, 0], [0.37, 0, -3.01]]}, {"site": "O5", "mean": -2.53, "tensor": [[-2.56, 0, -0.12], [0, -2.43, 0], [-0.42, 0, -2.61]]}]}, "ground_state": {"method": "r²SCAN", "program": "our DFT code", "energy_above_hull_meV_per_atom": 0, "magnetic_order_without_4f_moments": "none"}, "run_times": {"this_property": ["Our DFT code, HSE06 single point (32 atoms, 6 k-points): 59 s on 16 vCPUs (AMD EPYC).", "Our DFT code, HSE06 DFPT permittivity and Born charges with their ground state (32 atoms, 6 k-points): 10 min on 16 vCPUs (Intel Xeon).", "Together these used 3.0 vCPU-hours."]}}